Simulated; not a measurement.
{"material": "amorphous Nb₀.₅Sc₀.₅O₁.₂₂N₀.₅₂ on GaN", "family": "amorphous insulators on GaN and silicon carbide", "design": {"channel": "GaN", "host": "Sc", "guest": "Nb", "share": 0.5, "nitrogen": 0.3}, "what": "one cell of amorphous Nb₀.₅Sc₀.₅O₁.₂₂N₀.₅₂", "formula": "Nb19Sc19N20O46", "method": "Quenched from the melt with the learned potential PET-MAD, which also gave the vibrations, and relaxed with its cell in r²SCAN (our DFT code). The gap with vibrations is from one snapshot, so its difference from the gap at rest is noisy. A gap is at Γ. It passes over one filled level for every 20 anions, and up to as many empty ones that are spread over fewer than ten atoms. The optical permittivity is from r²SCAN in VASP.", "check_against_measurements": {"summary": "Barriers for holes were compared with 18 photoemission values from three groups, mostly of simple oxides on GaN. A change of insulator within one group's values was 0.63 eV off, against 1.03 eV for predicting no change, but among the metal oxides alone it was hardly better than predicting no change. Barriers for electrons failed the same check (1.6 eV off, no better than no change), and oxynitrides, the interface's own dipole and the other properties are unchecked.", "properties": {"barrier for holes": {"bar": "missed, with an error in a change of 0.63 eV, where 0.5 was allowed and predicting no change gives 1.03", "least_change_taken_as_resolved": "0.65 eV"}}, "failed": {"barrier for electrons": "an error in a change of 1.63 eV, against a bar of 0.50 and 1.60 for predicting no change"}}, "caveats": ["The hybrid's gaps of these glasses can miss those of real films by about 2 eV either way. Silica's is 9.9 eV against a measured 8.9 (Afanas'ev and Stesmans, 2000), and MgO's barriers on GaN are 2.3 eV for holes and 0.1 for electrons, against a measured 1.2 and 2.8 (Supardan and colleagues, 2019)."], "caution": "Some of these results are doubtful; see the notes after them.", "quench_ps": 13.8, "partly_crystallised": false, "gap_ev": {"r2scan": 2.627, "hse06": 3.401, "dielectric_dependent_pbe0": 3.571, "dielectric_dependent_pbe0_with_vibrations": 3.413}, "cations": {"Nb": {"anions_around": 5.368, "median_bond_angstrom": 1.99}, "Sc": {"anions_around": 6.474, "median_bond_angstrom": 2.155}}, "largest_force_left_ev_angstrom": 0.033, "structure_from_learned_potential": {"lattice_angstrom": [[11.052, 0.0, 0.0], [0.0, 11.052, 0.0], [0.0, 0.0, 11.052]], "sites_fractional": [["O", 0.3092, 0.8546, 0.5018], ["O", 0.8555, 0.2302, 0.2848], ["O", 0.5943, 0.6949, 0.4417], ["O", 0.9726, 0.363, 0.7654], ["N", 0.7596, 0.9864, 0.636], ["O", 0.7677, 0.0295, 0.1549], ["Sc", 0.6854, 0.1417, 0.2828], ["Sc", 0.8311, 0.904, 0.2938], ["Sc", 0.5472, 0.5752, 0.6014], ["O", 0.2032, 0.5344, 0.8658], ["Nb", 0.6491, 0.7483, 0.8353], ["O", 0.4788, 0.7709, 0.8192], ["N", 0.8277, 0.7722, 0.4326], ["Sc", 0.1021, 0.4609, 0.0205], ["Sc", 0.5131, 0.3729, 0.3564], ["O", 0.9744, 0.056, 0.4793], ["Nb", 0.6806, 0.9066, 0.0784], ["O", 0.8948, 0.8368, 0.0306], ["N", 0.7032, 0.9056, 0.8896], ["O", 0.5407, 0.8867, 0.5424], ["Nb", 0.9001, 0.0884, 0.6371], ["Nb", 0.1717, 0.9493, 0.8251], ["Nb", 0.2457, 0.6644, 0.4998], ["O", 0.2405, 0.1366, 0.8575], ["N", 0.8959, 0.5451, 0.4169], ["N", 0.0956, 0.7673, 0.5075], ["Nb", 0.889, 0.4119, 0.2854], ["O", 0.4231, 0.8081, 0.2031], ["O", 0.5286, 0.3743, 0.9983], ["N", 0.8617, 0.2644, 0.5819], ["Nb", 0.995, 0.6887, 0.3905], ["O", 0.0309, 0.5691, 0.6722], ["O", 0.4658, 0.4305, 0.5299], ["N", 0.2107, 0.4877, 0.5223], ["Sc", 0.3991, 0.8603, 0.6669], ["N", 0.0706, 0.9927, 0.9663], ["Nb", 0.4062, 0.4594, 0.0764], ["N", 0.3122, 0.0797, 0.1319], ["O", 0.9312, 0.7709, 0.7946], ["Nb", 0.306, 0.3447, 0.5624], ["N", 0.0015, 0.0091, 0.2324], ["N", 0.7661, 0.5279, 0.2115], ["O", 0.3101, 0.3076, 0.0395], ["Sc", 0.8415, 0.6551, 0.0843], ["Sc", 0.3267, 0.1369, 0.3152], ["Nb", 0.3641, 0.925, 0.0816], ["Nb", 0.3472, 0.6309, 0.8446], ["N", 0.3875, 0.6212, 0.0093], ["O", 0.5071, 0.1751, 0.8733], ["O", 0.2727, 0.9992, 0.6791], ["Sc", 0.4563, 0.833, 0.3818], ["O", 0.6731, 0.4549, 0.6791], ["Nb", 0.7105, 0.8364, 0.5491], ["Sc", 0.9023, 0.9342, 0.8683], ["N", 0.8511, 0.1212, 0.8187], ["N", 0.6905, 0.7158, 0.6707], ["O", 0.0295, 0.337, 0.4042], ["O", 0.4775, 0.5316, 0.7868], ["O", 0.1422, 0.2316, 0.2252], ["O", 0.7107, 0.6499, 0.954], ["O", 0.4991, 0.0196, 0.7103], ["O", 0.1825, 0.0774, 0.403], ["Sc", 0.1757, 0.1757, 0.0357], ["Nb", 0.8947, 0.2788, 0.8791], ["O", 0.3342, 0.9301, 0.9151], ["N", 0.5332, 0.9923, 0.0716], ["O", 0.3794, 0.3207, 0.7336], ["Sc", 0.1467, 0.9563, 0.5376], ["O", 0.3724, 0.6678, 0.6302], ["Nb", 0.03, 0.1469, 0.3268], ["Sc", 0.5722, 0.3653, 0.8175], ["O", 0.1624, 0.2705, 0.6137], ["Sc", 0.4655, 0.1867, 0.0567], ["O", 0.4682, 0.492, 0.2272], ["O", 0.9892, 0.5932, 0.9642], ["O", 0.3599, 0.668, 0.3748], ["O", 0.7059, 0.9955, 0.3918], ["Sc", 0.1662, 0.4208, 0.3114], ["O", 0.3904, 0.1706, 0.5661], ["N", 0.2012, 0.769, 0.799], ["Nb", 0.0482, 0.89, 0.1102], ["N", 0.0082, 0.4564, 0.1856], ["Sc", 0.2907, 0.6755, 0.2], ["O", 0.1476, 0.6151, 0.3316], ["O", 0.6222, 0.2309, 0.438], ["O", 0.3255, 0.3154, 0.3778], ["O", 0.4552, 0.0249, 0.3692], ["O", 0.6719, 0.4619, 0.4316], ["Sc", 0.6565, 0.0732, 0.7959], ["Nb", 0.3756, 0.1486, 0.7491], ["Sc", 0.0302, 0.397, 0.5888], ["Nb", 0.7329, 0.6197, 0.3543], ["O", 0.744, 0.3424, 0.9011], ["Nb", 0.0533, 0.6584, 0.8065], ["O", 0.0286, 0.288, 0.9966], ["O", 0.6254, 0.2235, 0.6787], ["N", 0.2005, 0.817, 0.1201], ["O", 0.5302, 0.2331, 0.221], ["O", 0.2365, 0.499, 0.1461], ["Nb", 0.7077, 0.3285, 0.5665], ["O", 0.9655, 0.759, 0.233], ["Sc", 0.5449, 0.076, 0.522], ["N", 0.0347, 0.9872, 0.7115], ["N", 0.713, 0.7825, 0.1972]]}, "structure_after_r2scan": {"lattice_angstrom": [[10.96, 0.083, -0.118], [0.083, 10.833, 0.223], [-0.118, 0.223, 11.264]], "sites_fractional": [["O", 0.3129, 0.8632, 0.5035], ["O", 0.8471, 0.2289, 0.2829], ["O", 0.6023, 0.7042, 0.445], ["O", 0.9777, 0.3581, 0.7583], ["N", 0.7599, 0.9889, 0.6324], ["O", 0.7666, 0.0296, 0.1593], ["Sc", 0.666, 0.1372, 0.2817], ["Sc", 0.8403, 0.9134, 0.3022], ["Sc", 0.55, 0.5772, 0.6007], ["O", 0.2004, 0.5268, 0.8562], ["Nb", 0.6516, 0.7468, 0.8405], ["O", 0.4809, 0.7688, 0.8226], ["N", 0.836, 0.7736, 0.4391], ["Sc", 0.1053, 0.4539, 0.019], ["Sc", 0.5046, 0.3856, 0.3585], ["O", 0.9738, 0.053, 0.4755], ["Nb", 0.685, 0.9031, 0.0846], ["O", 0.9003, 0.8261, 0.0379], ["N", 0.705, 0.9046, 0.8973], ["O", 0.5428, 0.8915, 0.5443], ["Nb", 0.9009, 0.0896, 0.633], ["Nb", 0.1735, 0.9456, 0.8257], ["Nb", 0.2502, 0.6696, 0.5054], ["O", 0.2432, 0.1335, 0.8583], ["N", 0.8941, 0.5399, 0.4095], ["N", 0.0997, 0.7712, 0.5068], ["Nb", 0.8799, 0.4129, 0.279], ["O", 0.4338, 0.8016, 0.2099], ["O", 0.5256, 0.3709, 0.9965], ["N", 0.8609, 0.2667, 0.5737], ["Nb", 0.9988, 0.6854, 0.3958], ["O", 0.0102, 0.574, 0.6642], ["O", 0.4632, 0.4331, 0.5302], ["N", 0.2058, 0.4964, 0.5487], ["Sc", 0.4075, 0.8617, 0.6667], ["N", 0.0728, 0.9876, 0.966], ["Nb", 0.4052, 0.4568, 0.0757], ["N", 0.3107, 0.0757, 0.1307], ["O", 0.9299, 0.7731, 0.7958], ["Nb", 0.3006, 0.3475, 0.5629], ["N", 0.0071, 0.0133, 0.2288], ["N", 0.7529, 0.5253, 0.2137], ["O", 0.2992, 0.3116, 0.0307], ["Sc", 0.8551, 0.6339, 0.0836], ["Sc", 0.3283, 0.1491, 0.3043], ["Nb", 0.3619, 0.9171, 0.0879], ["Nb", 0.3439, 0.6246, 0.8366], ["N", 0.3872, 0.615, 0.9998], ["O", 0.5113, 0.1743, 0.8717], ["O", 0.2769, 0.9972, 0.6853], ["Sc", 0.4596, 0.8438, 0.3854], ["O", 0.6757, 0.4533, 0.675], ["Nb", 0.7155, 0.8363, 0.5517], ["Sc", 0.9036, 0.9297, 0.8747], ["N", 0.8528, 0.1183, 0.8136], ["N", 0.6912, 0.718, 0.6775], ["O", 0.0294, 0.3343, 0.3953], ["O", 0.4842, 0.5301, 0.7841], ["O", 0.1447, 0.2353, 0.2194], ["O", 0.7144, 0.6438, 0.9616], ["O", 0.5042, 0.0167, 0.7158], ["O", 0.1869, 0.0841, 0.4014], ["Sc", 0.1722, 0.1686, 0.0304], ["Nb", 0.8964, 0.2761, 0.8718], ["O", 0.3344, 0.9205, 0.9241], ["N", 0.5358, 0.9902, 0.0798], ["O", 0.3748, 0.3213, 0.7315], ["Sc", 0.1517, 0.9621, 0.5387], ["O", 0.3778, 0.6716, 0.6356], ["Nb", 0.0317, 0.1488, 0.3266], ["Sc", 0.572, 0.364, 0.8163], ["O", 0.1582, 0.2625, 0.6025], ["Sc", 0.4599, 0.1846, 0.051], ["O", 0.4567, 0.5089, 0.2261], ["O", 0.9869, 0.5828, 0.9513], ["O", 0.3688, 0.6724, 0.3879], ["O", 0.7051, 0.9938, 0.3924], ["Sc", 0.1589, 0.4162, 0.2964], ["O", 0.3901, 0.1694, 0.5709], ["N", 0.2007, 0.7642, 0.7949], ["Nb", 0.0515, 0.8887, 0.1155], ["N", 0.993, 0.4655, 0.1721], ["Sc", 0.3044, 0.6638, 0.2163], ["O", 0.1551, 0.6074, 0.3421], ["O", 0.6177, 0.2356, 0.4316], ["O", 0.3179, 0.3276, 0.3792], ["O", 0.4616, 0.0369, 0.3678], ["O", 0.6627, 0.4711, 0.4318], ["Sc", 0.6598, 0.0742, 0.7969], ["Nb", 0.3767, 0.1463, 0.7496], ["Sc", 0.0253, 0.3979, 0.5848], ["Nb", 0.7325, 0.6338, 0.3468], ["O", 0.7432, 0.339, 0.8955], ["Nb", 0.0485, 0.6511, 0.7977], ["O", 0.0242, 0.2841, 0.9936], ["O", 0.6227, 0.2214, 0.6693], ["N", 0.2061, 0.8123, 0.1337], ["O", 0.5046, 0.2422, 0.2182], ["O", 0.2323, 0.5002, 0.1449], ["Nb", 0.7036, 0.3338, 0.5596], ["O", 0.9729, 0.7631, 0.2438], ["Sc", 0.5481, 0.0835, 0.529], ["N", 0.0392, 0.9902, 0.7107], ["N", 0.7185, 0.7781, 0.2124]]}, "notes_on_the_results": {"known_limit": "Against 12 measured cases on GaN and SiC, ten of this method's conduction edges were within about 0.8 eV, as often high as low. MgO's was about 3 eV too low, and that of an oxide of Al and Ti 1.5 eV too high. So a change in the barrier for electrons between insulators was no better than predicting none. "}, "run_times": ["r²SCAN and HSE06 on the channel's crystal in our DFT code (4 atoms): 11 s on 16 vCPUs (Intel Xeon).", "melt, quench and vibrations of the glass with PET-MAD, 6 runs (104 atoms): 2,026 to 2,110 s each on 4 vCPUs (AMD EPYC).", "r²SCAN relaxation of the glass in our DFT code, 6 runs (104 atoms): 178 to 397 s each on 16 vCPUs (AMD EPYC, Intel Xeon).", "levels of the glass in our DFT code, once with HSE06 and twice with dielectric-dependent PBE0, 6 runs (104 atoms): 234 to 403 s each on 16 vCPUs (AMD EPYC, Intel Xeon).", "melt and quench of the insulator on the channel with PET-MAD, 10 runs (291 atoms): 826 to 1,740 s each on 16 vCPUs (AMD EPYC, Intel Xeon).", "r²SCAN relaxation of the stack in our DFT code, 10 runs (381 atoms): 379 to 736 s each on 16 vCPUs (AMD EPYC, Intel Xeon)."]}